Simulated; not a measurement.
{"material": "amorphous SiO₂/largely crystalline HfO₂ with an oxide layer of 50% La and 50% Mg", "family": "dipole layers between amorphous silica and largely crystalline hafnia", "design": {"dopant": "La", "codopant": "Mg", "share": 50}, "added_cations_1e14_per_cm2": {"La": 3.63, "Mg": 3.63}, "method": "Learned potentials made this structure. NEP89 quenched the two films, and PET-MAD relaxed them, and then, with every mass set to 25 u, melted the middle of the stack at 5000 K, held it at 3200 K for 4.5 ps, cooled it to 1400 K in 9 ps and then to 100 K, and relaxed it. r²SCAN at 500 eV (PAW, Γ point, dipole correction) then relaxed it for up to 12 steps, towards 0.12 eV/Å. Atoms tagged 0 stayed where the potentials put them, and those tagged 2 moved as one body. The undoped stacks' and crystalline oxides' values were calculated beforehand in the DFT code, with the same PAW files. A threshold shift is the vacuum step of a blank, which is the same stack with a layer of HfO₂, less this stack's.", "check_against_measurements": "This method missed its check: for six elements, differences between mean shifts were 0.32 V off, where 0.25 was allowed and predicting no change gives 0.44. That supports a large change's direction, and not its size. The other quantities are unchecked.", "limits": "There is no silicon channel, gate metal or fixed charge, and the layer was put at the interface by hand. The potentials have no explicit long-range electrostatics. PET-MAD's energies favour large dipoles more than r²SCAN's do, so it probably exaggerates differences between layers. The slab's free faces can set its gap. The melt's height is fixed by an assumed volume for each oxide, which the added thickness mostly repeats.", "note": "This is one small glass. Its step scatters from glass to glass by 0.6 to 1.2 V, depending on the layer, so only the mean of many is a prediction. A state's shares are as the DFT code divides it among the atoms, and another division would give other shares.", "zero_of_the_shifts": "The blank only adds HfO₂ to HfO₂, which should shift nothing, yet its vacuum step lies 0.26 ± 0.05 V from that of the stack with no layer, for an unknown cause. So the zero of these shifts is unsure by about that much, and those from the blank were mostly more negative than the measured ones.", "threshold_shift_of_all_cells_V": {"mean": -0.512, "standard_error": 0.077, "cells": 128, "mean_from_the_stack_with_no_layer": -0.247}, "r2SCAN": {"vacuum_step_hafnia_less_silica_eV": -1.45, "slab_gap_eV": 3.736, "highest_filled_state_shares": {"Si": 0.01, "O": 0.96, "Hf": 0.01, "Mg": 0.0, "La": 0.02}, "lowest_empty_state_shares": {"Si": 0.0, "O": 0.47, "Hf": 0.53, "Mg": 0.0, "La": 0.0}, "threshold_shift_V": -0.09, "largest_force_left_eV_per_angstrom": 0.226, "dopants": {"La": {"effective_coordination_number": 5.62, "oxygen_bond_angstrom": 2.489, "share_of_its_oxygens_on_Si": 0.43, "share_of_its_oxygens_on_Hf": 0.62}, "Mg": {"effective_coordination_number": 3.96, "oxygen_bond_angstrom": 2.005, "share_of_its_oxygens_on_Si": 0.53, "share_of_its_oxygens_on_Hf": 0.6}}, "Si_O_Si_bridges": 40, "oxygens_on_one_Si": 16, "O_O_bonds": 0}, "structure_from_the_learned_potentials": {"cell_angstrom": [10.5, 10.5, 29.0], "elements": "Si O Si O O O O Si Si Si O Si Si O O O O O Si O O O Si Si O O Si O O Si Si O Si O O O O O Si O O Si O O O O O Si Si O O O O Si Si O O O O O O Si Si O O O O Si O Si O O O Hf Hf O Hf Hf O Hf Hf O O O O O O O O O Hf Hf Hf O O O O O O O Hf Hf Hf Hf O O O O Hf O O O Hf O O Hf O O O O O Hf O O O O O Hf O O O O Hf O Hf Hf Hf Hf O O O O O Hf O Mg O La O La O Mg O O O Mg Mg La O O O La", "tags": "111110010000110110011101010101100001001110000101001011000001110010111011222111211211211111222111121211121212111112122212112122121112111112111221111111111111111111", "positions_angstrom": [[7.467, 6.734, 9.848], [8.244, 9.074, 14.528], [1.963, 4.291, 10.614], [2.314, 8.587, 13.119], [4.889, 9.843, 10.579], [4.228, 0.771, 5.964], [3.615, 0.023, 8.318], [0.043, 6.461, 10.138], [8.544, 1.323, 6.08], [1.654, 8.799, 6.584], [7.317, 7.693, 6.061], [6.32, 3.353, 6.116], [8.25, 5.437, 16.458], [7.256, 3.4, 9.97], [10.498, 6.438, 8.505], [6.713, 5.757, 10.945], [8.97, 6.758, 10.454], [3.289, 8.769, 6.415], [4.272, 9.977, 6.934], [6.8, 8.159, 10.195], [0.107, 7.447, 13.464], [9.381, 1.013, 15.558], [1.027, 1.058, 5.795], [5.872, 3.137, 9.121], [3.034, 5.487, 7.981], [5.078, 1.936, 9.871], [7.544, 6.204, 6.704], [0.956, 7.598, 10.841], [8.376, 9.32, 7.944], [5.881, 0.66, 10.512], [7.128, 4.183, 11.41], [3.107, 3.1, 7.09], [0.102, 6.146, 6.925], [7.594, 2.522, 5.531], [7.888, 10.376, 5.664], [0.217, 1.724, 12.043], [9.104, 5.886, 6.397], [1.35, 9.315, 8.126], [0.924, 8.281, 12.34], [9.648, 0.216, 9.955], [0.551, 5.101, 10.854], [2.081, 4.222, 7.625], [1.308, 1.248, 7.401], [0.946, 4.78, 6.618], [2.177, 1.953, 5.017], [2.55, 3.316, 11.666], [8.712, 1.345, 7.724], [5.192, 8.243, 10.496], [7.343, 9.203, 6.664], [6.665, 4.953, 6.123], [6.41, 0.999, 11.99], [1.139, 9.95, 5.537], [4.743, 7.713, 11.93], [4.016, 5.746, 9.212], [8.544, 0.18, 8.848], [5.803, 9.532, 7.056], [6.145, 2.661, 7.594], [0.892, 7.412, 6.276], [7.179, 6.339, 8.282], [7.241, 6.632, 16.091], [1.652, 3.702, 9.101], [0.307, 0.498, 11.034], [2.012, 0.276, 8.512], [4.918, 3.121, 5.279], [3.196, 5.474, 10.597], [10.025, 1.533, 5.435], [1.661, 0.602, 10.063], [8.881, 9.956, 15.709], [5.112, 4.563, 9.088], [3.613, 2.255, 5.79], [4.557, 7.279, 9.308], [7.102, 0.379, 9.521], [2.023, 9.598, 22.134], [9.029, 7.926, 23.264], [0.29, 5.49, 21.656], [0.259, 6.561, 19.774], [9.079, 2.504, 21.073], [0.698, 5.296, 18.044], [9.039, 4.5, 22.162], [3.972, 4.134, 18.496], [5.533, 7.452, 19.321], [7.28, 6.681, 23.392], [9.186, 5.973, 17.774], [5.56, 2.911, 18.824], [5.528, 1.534, 22.838], [2.175, 1.627, 19.057], [3.326, 10.096, 17.022], [5.039, 5.088, 17.012], [6.925, 2.817, 14.486], [10.304, 9.272, 16.304], [3.77, 0.199, 22.671], [7.272, 0.198, 22.683], [5.527, 7.935, 23.258], [5.304, 7.917, 17.393], [3.816, 3.563, 20.636], [5.533, 0.077, 18.445], [1.645, 9.484, 19.082], [3.782, 9.121, 23.974], [4.59, 8.632, 14.948], [9.03, 1.53, 22.854], [7.534, 10.478, 18.929], [5.24, 9.903, 16.439], [3.494, 0.058, 18.988], [3.79, 5.493, 21.654], [2.024, 4.303, 19.088], [2.029, 1.534, 22.836], [7.215, 6.098, 19.65], [2.018, 7.027, 21.458], [5.117, 6.67, 15.633], [4.003, 1.019, 20.807], [7.184, 0.998, 20.808], [9.33, 9.361, 18.979], [1.892, 2.625, 20.824], [5.54, 4.507, 22.151], [3.949, 8.675, 19.776], [0.269, 0.196, 22.681], [5.52, 7.026, 21.452], [3.78, 6.679, 23.395], [0.883, 4.29, 16.45], [0.275, 9.116, 23.983], [1.417, 2.924, 14.262], [5.699, 3.156, 16.032], [7.269, 9.119, 23.983], [3.492, 3.075, 16.872], [2.039, 4.504, 22.153], [0.28, 6.675, 23.401], [7.349, 3.565, 20.63], [7.295, 5.491, 21.654], [0.125, 3.69, 20.473], [5.372, 1.207, 15.639], [3.096, 6.069, 15.18], [5.529, 9.599, 22.122], [5.381, 2.135, 13.286], [8.722, 1.793, 18.942], [2.565, 4.039, 15.345], [8.844, 7.453, 19.412], [5.545, 2.572, 21.077], [2.026, 7.93, 23.263], [4.421, 3.584, 14.508], [5.899, 6.165, 13.916], [0.232, 1.184, 20.872], [9.033, 7.023, 21.456], [9.023, 9.594, 22.137], [2.192, 7.677, 19.492], [0.276, 9.722, 12.024], [4.097, 9.347, 13.031], [7.631, 10.07, 16.897], [0.25, 0.574, 17.974], [3.819, 0.866, 13.123], [1.755, 8.067, 15.37], [9.115, 5.183, 15.118], [2.112, 1.881, 12.778], [1.829, 6.878, 17.663], [7.537, 4.026, 16.913], [8.381, 4.25, 12.371], [7.453, 3.371, 18.685], [4.899, 5.731, 12.288], [9.472, 2.885, 14.047], [5.673, 3.804, 12.072], [3.944, 6.049, 19.604], [7.114, 8.638, 19.716], [8.223, 6.91, 13.71]]}, "structure_after_r2SCAN": {"cell_angstrom": [10.5, 10.5, 29.0], "elements": "Si O Si O O O O Si Si Si O Si Si O O O O O Si O O O Si Si O O Si O O Si Si O Si O O O O O Si O O Si O O O O O Si Si O O O O Si Si O O O O O O Si Si O O O O Si O Si O O O Hf Hf O Hf Hf O Hf Hf O O O O O O O O O Hf Hf Hf O O O O O O O Hf Hf Hf Hf O O O O Hf O O O Hf O O Hf O O O O O Hf O O O O O Hf O O O O Hf O Hf Hf Hf Hf O O O O O Hf O Mg O La O La O Mg O O O Mg Mg La O O O La", "tags": "111110010000110110011101010101100001001110000101001011000001110010111011222111211211211111222111121211121212111112122212112122121112111112111221111111111111111111", "positions_angstrom": [[7.425, 6.744, 9.842], [7.712, 8.744, 14.585], [1.928, 4.257, 10.644], [2.129, 8.304, 13.218], [4.87, 9.851, 10.418], [4.228, 0.771, 5.964], [3.615, 0.023, 8.318], [-0.012, 6.452, 10.134], [8.544, 1.323, 6.08], [1.654, 8.799, 6.584], [7.317, 7.693, 6.061], [6.32, 3.353, 6.116], [7.662, 4.966, 16.487], [7.183, 3.418, 9.98], [10.498, 6.438, 8.505], [6.622, 5.812, 10.938], [8.912, 6.666, 10.441], [3.289, 8.769, 6.415], [4.272, 9.977, 6.934], [6.775, 8.178, 10.173], [-0.267, 7.521, 13.422], [8.77, 0.718, 15.489], [1.027, 1.058, 5.795], [5.827, 3.143, 9.099], [3.034, 5.487, 7.981], [5.008, 1.94, 9.821], [7.544, 6.204, 6.704], [0.798, 7.64, 10.868], [8.376, 9.32, 7.944], [5.834, 0.661, 10.45], [6.921, 4.231, 11.375], [3.107, 3.1, 7.09], [0.102, 6.146, 6.925], [7.594, 2.522, 5.531], [7.888, 10.376, 5.664], [-0.052, 1.761, 11.824], [9.104, 5.886, 6.397], [1.35, 9.315, 8.126], [0.738, 8.261, 12.391], [9.668, -0.052, 9.91], [0.539, 5.102, 10.845], [2.081, 4.222, 7.625], [1.308, 1.248, 7.401], [0.946, 4.78, 6.618], [2.177, 1.953, 5.017], [2.439, 3.303, 11.788], [8.712, 1.345, 7.724], [5.166, 8.267, 10.467], [7.343, 9.203, 6.664], [6.665, 4.953, 6.123], [6.225, 1.033, 11.959], [1.139, 9.95, 5.537], [4.663, 7.775, 11.9], [3.995, 5.742, 9.216], [8.544, 0.18, 8.848], [5.803, 9.532, 7.056], [6.145, 2.661, 7.594], [0.892, 7.412, 6.276], [7.179, 6.339, 8.282], [6.728, 6.226, 16.19], [1.69, 3.685, 9.119], [0.254, 0.471, 10.956], [2.012, 0.276, 8.512], [4.918, 3.121, 5.279], [3.176, 5.434, 10.61], [10.025, 1.533, 5.435], [1.63, 0.647, 10.04], [8.35, 9.658, 15.736], [5.086, 4.572, 9.05], [3.613, 2.255, 5.79], [4.518, 7.271, 9.312], [7.142, 0.462, 9.56], [1.406, 9.047, 22.155], [8.412, 7.376, 23.285], [-0.327, 4.939, 21.677], [-0.331, 6.056, 19.774], [8.484, 1.978, 21.102], [0.172, 5.079, 17.865], [8.422, 3.95, 22.182], [3.323, 3.657, 18.457], [4.916, 6.849, 19.28], [6.663, 6.131, 23.413], [8.601, 5.463, 17.793], [4.9, 2.432, 18.914], [4.91, 0.984, 22.86], [1.634, 1.204, 19.065], [2.805, 9.626, 17.025], [4.466, 4.751, 17.122], [6.313, 2.449, 14.364], [9.771, 9.014, 16.355], [3.153, -0.352, 22.692], [6.654, -0.352, 22.704], [4.91, 7.384, 23.279], [4.774, 7.534, 17.418], [3.143, 3.056, 20.642], [4.979, -0.424, 18.578], [1.086, 9.099, 19.214], [3.165, 8.57, 23.995], [4.282, 8.376, 14.966], [8.413, 0.98, 22.875], [6.95, 9.932, 19.023], [4.816, 9.537, 16.53], [2.933, -0.416, 18.987], [3.173, 4.942, 21.675], [1.339, 3.882, 18.801], [1.412, 0.984, 22.857], [6.61, 5.511, 19.67], [1.401, 6.477, 21.478], [4.674, 6.379, 15.63], [3.329, 0.512, 20.857], [6.575, 0.441, 20.845], [8.737, 8.811, 19.071], [1.324, 2.022, 20.952], [4.923, 3.956, 22.172], [3.391, 8.161, 19.752], [-0.348, -0.354, 22.702], [4.903, 6.476, 21.473], [3.162, 6.129, 23.416], [0.448, 4.575, 16.061], [-0.342, 8.566, 24.004], [0.929, 2.586, 14.275], [5.136, 2.828, 15.953], [6.652, 8.569, 24.004], [2.905, 2.786, 16.708], [1.422, 3.954, 22.174], [-0.337, 6.125, 23.422], [6.732, 3.008, 20.684], [6.678, 4.94, 21.675], [-0.403, 3.1, 20.584], [4.895, 0.921, 16.069], [2.732, 5.88, 15.119], [4.912, 9.049, 22.143], [4.916, 2.216, 12.954], [8.121, 1.31, 19.018], [2.091, 3.834, 15.21], [8.23, 6.906, 19.444], [4.901, 2.061, 21.083], [1.409, 7.379, 23.284], [3.952, 3.397, 14.393], [5.533, 5.996, 13.9], [-0.372, 0.589, 20.883], [8.415, 6.473, 21.477], [8.406, 9.043, 22.158], [1.593, 7.274, 19.588], [0.458, 9.841, 12.103], [3.849, 9.213, 13.107], [7.122, 9.704, 16.964], [-0.359, 0.121, 18.152], [3.523, 0.744, 13.012], [1.416, 7.883, 15.448], [8.493, 4.69, 15.14], [1.782, 1.759, 12.741], [1.308, 6.694, 17.705], [6.921, 3.57, 16.937], [8.082, 4.196, 12.443], [6.804, 2.862, 18.711], [4.578, 5.779, 12.237], [8.998, 2.517, 13.953], [5.408, 3.906, 11.903], [3.297, 5.518, 19.647], [6.489, 8.052, 19.709], [7.871, 6.608, 13.772]]}, "run_times": ["melt and quench of 2 cells with the learned potential PET-MAD, 64 runs (162 atoms): 2,331 to 4,431 s each on 4 vCPUs (AMD EPYC, Intel Xeon).", "r²SCAN relaxation, 128 runs (162 atoms): 132 to 919 s each on 16 vCPUs (AMD EPYC, Intel Xeon).", "HSE06 single point, 4 runs (162 atoms): 407 to 680 s each on 16 vCPUs (AMD EPYC, Intel Xeon)."]}